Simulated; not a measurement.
{"formula": "NaBr", "space_group": "Fm-3m", "property": "relaxed structure and ground state", "method": {"name": "r²SCANh", "program": "dft", "in_general": "The crystal is relaxed with density functional theory in a plane-wave PAW code, using r²SCANh, a hybrid of r²SCAN with a tenth of exact exchange, with spin. DFT starts from a learned potential's guess (PET-MAD or PET-OMat) where that lies near the starting structure, and from the starting structure too where the guess goes far. A few collinear magnetic orders are tried wherever a moment survives, and the relaxation keeps the starting symmetry unless such an order lowers it. All this is at 0 K, for perfectly ordered crystals, without zero-point energy, spin–orbit coupling, a Hubbard U or long-range dispersion forces. Here r²SCAN relaxes each crystal first and searches its magnetic orders. r²SCANh then relaxes it again on a coarser k-mesh, and its energy is corrected to the usual mesh by the change that r²SCAN shows between the two. That leaves an error of about 2 meV per atom in an insulator, and up to 20 in a metal. Where both functionals give a crystal no moments and a gap of over 0.15 eV, and r²SCAN shows that the coarser mesh displaces its structure, that is corrected in the same way."}, "structure": {"cell": {"a": 5.95}, "sites": [["Na", "4a", 0, 0, 0], ["Br", "4b", 0.5, 0.5, 0.5]], "relaxed_in": "r²SCANh", "starting_structure": "a measured one from the Crystallography Open Database", "before_relaxation": {"space_group": "Fm-3m", "cell": {"a": 5.974}, "sites": [["Na", "4a", 0, 0, 0], ["Br", "4b", 0.5, 0.5, 0.5]]}}, "values": {"volume_Å3_per_atom": 26.33, "density_g_per_cm3": 3.24, "formation_energy_eV_per_atom": -1.835, "band_gap_eV": 5.61, "least_direct_gap_eV": 5.61, "magnetic_order": "none"}, "measured": ["Measured at 305 K: a = 5.974 Å (Deshpande, Acta Crystallographica, 1961; COD 9007464). The relaxed volume is 1.2% smaller."], "notes_on_the_results": {"notes": ["Relaxed NaBr: space group Fm-3m, 2 atoms in the primitive cell, 26.33 Å³ per atom, 3.24 g/cm³", "Neighbours: Na has 6 Br at 2.98 Å [NaBr₆ octahedron]. Br has 6 Na at 2.98 Å.", "Formation energy: −1.835 eV per atom, from bcc Na (space group Im-3m) and solid Br₂ (space group Cmce).", "Magnetism: no moments.", "r²SCAN had relaxed the crystal to 26.33 Å³ per atom.", "Band gap (r²SCANh): 5.61 eV, direct, at Γ. On this structure r²SCAN's gap is 4.98 eV, and direct."]}, "run_times": {"this_calculation": ["r²SCAN single point, 3 runs (2 atoms): from 1 s (9×9×9 k-mesh) to 3 s (6×6×6 k-mesh, spin-polarised) on 4 vCPUs, summing to 5 s.", "r²SCAN relaxation (2 atoms, 6×6×6 k-mesh, 2 steps): 2 s on 4 vCPUs (Intel Xeon 6975P-C).", "r²SCANh relaxation (2 atoms, 4×4×4 k-mesh, 2 steps): 7 s on 16 vCPUs (Intel Xeon).", "r²SCAN single point with band energies, 2 runs (2 atoms, 6×6×6 k-mesh): 1 s (bands at 45 k-points) and 1 s (bands at 2 k-points) on 4 vCPUs (Intel Xeon).", "r²SCANh single point with band energies (2 atoms, 5×5×5 k-mesh, bands at 1 k-point): 3 s on 16 vCPUs (Intel Xeon).", "Together these used 3.3 vCPU-minutes."]}}